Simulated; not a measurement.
{"formula": "Bi2O3", "space_group": "P2_1/c", "property": "doping limits", "method": {"name": "r²SCAN supercells of the charged native defects, at one k-point, corrected for their size, and set against HSE06's band edges", "program": "VASP 6.6.1, with our DFT code for the band edges and the permittivity, and pydefect 0.10.1 for the correction", "known_error": "Where two crystals' limits differed by 0.75 eV or more, the one with the lower value had reached the higher measured carrier density in 26 of 26 p-type pairs, mostly against three oxides, and 36 of 47 n-type ones, and in wide gaps the limits can be too hopeful by 0.7 eV or more."}, "notes": ["A limit is the Fermi level at which the first of these native defects costs nothing, and says nothing of whether a dopant dissolves or is shallow.", "The remaining notes are on the crystal's structure and ground state.", "With spin–orbit coupling a gap in r²SCAN is usually too narrow, so it needn't be nearer the real one than the gap without."], "caution": "Some of these results are doubtful; see the notes after them.", "values": {"host_band_gap_eV": 3.34, "p_type_limit_above_valence_band_eV": 0.88, "n_type_limit_below_conduction_band_eV": 0.98, "growth_for_these_limits": "the best for each doping"}, "structure": {"cell": {"a": 9.309, "b": 7.342, "c": 10.114, "beta": 102.54}, "sites": [["Bi", "4e", 0.073, 0.1275, 0.1643], ["Bi", "4e", 0.2103, 0.5943, 0.0732], ["Bi", "4e", 0.2909, 0.1152, 0.9335], ["Bi", "4e", 0.4149, 0.5958, 0.8189], ["O", "4e", 0.0712, 0.1324, 0.825], ["O", "4e", 0.2163, 0.5614, 0.5748], ["O", "4e", 0.2217, 0.0466, 0.3434], ["O", "4e", 0.2683, 0.1966, 0.6136], ["O", "4e", 0.3068, 0.6419, 0.2838], ["O", "4e", 0.4187, 0.6481, 0.0304]], "relaxed_in": "r²SCAN", "starting_structure": "a calculated one from the Materials Project"}, "ground_state": {"method": "r²SCAN", "program": "our DFT code", "energy_above_hull_meV_per_atom": 10, "magnetic_order": "none"}, "notes_on_the_results": {"notes": ["The limits are from vacancies of Bi and O; interstitial Bi and O; the antisites O on Bi and Bi on O. Of the sites of Bi and O, only three each were calculated. Net charges are in brackets, with any spin. With its electrons paired, each is taken at its usual charges, or, if it has none, at growing charges of both signs, up to one that is too great for it, and beyond 4 only as far as its ions' full charges lead. Unpaired electrons are tried where one of those states has a level for them. A listed state needn't be the defect's stable one anywhere in the gap, and at a high charge may include carriers that the host traps beside it. The supercell has 80 atoms, and its images lie 11.9 Å apart. There, at one mean-value k-point, away from Γ, VASP relaxed 90 defect structures with PBEsol, and then, with r²SCAN, each defect's best at each charge that it held. A relaxation stops, often at its first step in the second functional, once it is predicted to gain under 4 meV more in the first or 8 meV in the second, and that gain is counted. One that runs out of steps may have up to 50 meV left. The size correction (after Kumagai and Oba) uses a static permittivity of 22 to 86 by axis.", "Aligned by the mean electrostatic potential, HSE06's valence-band top lies 0.45 eV below r²SCAN's, and its conduction-band bottom 0.18 eV above r²SCAN's, whose gap is 2.71 eV with the supercell's settings. These values leave out spin–orbit coupling, which narrows the ground state's gap by 0.24 eV. The chemical potentials are bounded by the crystal's competing phases, calculated in our DFT code with r²SCAN at 0 K, and by O₂ at 1000 K and 1 bar, with free energies from CODATA and the NIST-JANAF tables. Any lower form of its own formula is ignored.", "p-type limit: 0.88 eV, counted from the valence-band top into the gap. With the Fermi level there, the O vacancy (2+) costs nothing. This is in the growth that favours p-type doping most, with chemical potentials, counted from the elements at 0 K, of −1.54 eV for Bi and −1.10 eV for O, in equilibrium with O₂ gas at 1000 K and 1 bar.", "In that growth, with the Fermi level at the valence-band top, the formation energies, in the order in which the donors would pin it, are −1.77 eV for the O vacancy (2+), −2.55 eV for Bi on O (5+), −1.96 eV for interstitial Bi (5+), −0.89 eV for Bi on O (4+, spin 1/2), −0.61 eV for interstitial Bi (3+), 0.10 eV for Bi on O (3+), 0.64 eV for the O vacancy (+, spin 1/2), 1.40 eV for interstitial Bi (2+, spin 1/2), 3.54 eV for O on Bi (3+), 2.36 eV for Bi on O (2+, spin 1/2), 3.85 eV for O on Bi (2+, spin 1/2), 4.08 eV for Bi on O (+) and 4.34 eV for O on Bi (+). Around the O vacancy (2+), its 3 nearest Bi (at first 2.15 to 2.53 Å away) move by 0.2 to 0.5 Å outwards.", "n-type limit: 0.98 eV, counted from the conduction-band bottom into the gap. With the Fermi level there, interstitial O (2−) costs nothing. This is in the growth that favours n-type doping most, with chemical potentials, counted from the elements at 0 K, of 0.00 eV for Bi and −2.12 eV for O, in equilibrium with elemental Bi.", "In that growth, with the Fermi level at the conduction-band bottom, the formation energies, in the order in which the acceptors would pin it, are −1.95 eV for interstitial O (2−), −1.93 eV for the Bi vacancy (3−), 0.29 eV for Bi on O (4−, spin 1/2), 0.63 eV for the Bi vacancy (2−, spin 1/2), 0.97 eV for O on Bi (3−), 1.03 eV for Bi on O (3−), 0.69 eV for interstitial O (−, spin 1/2), 2.04 eV for Bi on O (2−, spin 1/2), 3.25 eV for O on Bi (2−, spin 1/2), 2.12 eV for Bi on O (−) and 5.35 eV for O on Bi (−). For O on Bi (5−) there is only a rough estimate from PBEsol, by which it would pin the Fermi level later. Interstitial O (2−) has 4 Bi at 2.17 to 2.53 Å and 1 O at 2.62 Å.", "HSE06 often falls short in a gap this wide. DD-RSH-CAM, a hybrid whose exact exchange follows the crystal's screening in r²SCAN, puts the band edges 3.9 eV apart, by our DFT code and without spin–orbit coupling. In oxides that is often 0.5 eV or more too wide. With its edges in place of HSE06's, the same defects would give a p-type limit of 1.28 eV and an n-type limit of 1.14 eV. In our tests on four oxides and nitrides, published n-type limits lay within about 0.2 eV of DD-RSH-CAM's, and three p-type ones between the two hybrids'.", "Interstitial Bi (6+), interstitial Bi (4+) and O on Bi (4+) are left out, since each doesn't hold that charge here, and takes electrons from the valence band or from distant atoms. Whether a defect holds a charge was tested only in PBEsol or r²SCAN, so a state that is left out might be held with the Fermi level between r²SCAN's band edge and HSE06's.", "The remaining notes are on the crystal's structure and ground state.", "The crystal lies 10 meV per atom above another structure of this formula, a measured one (COD 1526458) in space group P2_1/c too but with its atoms arranged differently.", "The ground state's band edges weren't searched for again with spin–orbit coupling, so its gap with that may be too wide.", "Without spin–orbit coupling, a wide gap in r²SCAN of an oxide of Bi is typically within about 10% of the measured edge of absorption."]}, "run_times": {"this_property": ["Our DFT code, r²SCAN single point, 2 runs (40 atoms): 8 s (18 k-points) and 15 s (60 k-points) on 16 vCPUs (AMD EPYC).", "Our DFT code, HSE06 single point with band energies (40 atoms, 18 k-points, bands at 3 k-points): 5.5 min on 32 vCPUs (AMD EPYC).", "Our DFT code, r²SCAN single point with band energies (40 atoms, 36 k-points, bands at 4 k-points): 13 s on 16 vCPUs (AMD EPYC).", "Our DFT code, r²SCAN DFPT Γ-point phonons, permittivity and Born charges with their ground state (40 atoms, 24 k-points, further k-points of its own for the field's response): 4.1 min on 16 vCPUs (AMD EPYC).", "Our DFT code, r²SCAN DFPT Γ-point phonons with their ground state (40 atoms, 90 k-points): 15 min on 16 vCPUs (AMD EPYC).", "pydefect, finite-size charge corrections, 115 runs: 2 to 3 s each on 4 vCPUs (AMD EPYC), summing to 4.8 min.", "Our DFT code, r²SCAN DFPT permittivity and Born charges with their ground state (40 atoms, 24 k-points, further k-points of its own for the field's response): 85 s on 16 vCPUs (AMD EPYC).", "Our DFT code, RPA@r²SCAN dielectric matrix at one q-point with its ground state (40 atoms, 2 k-points, 2,815 empty bands, 100 eV screening cutoff): 4.5 min on 16 vCPUs (AMD EPYC).", "Our DFT code, DD-RSH-CAM single point (40 atoms, 18 k-points): 4.1 min on 32 vCPUs (AMD EPYC).", "Our DFT code, DD-RSH-CAM's screened stand-in single point with band energies (40 atoms, 18 k-points, bands at 3 k-points): 6.3 min on 32 vCPUs (AMD EPYC).", "Its runs, timed or not, include those on the perfect crystal, and any on an element, but not those behind its hull of competing phases."]}}